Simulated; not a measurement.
{"formula": "K2TiO2Se", "space_group": "C2/c", "property": "effective masses", "method": {"name": "r²SCAN without spin–orbit coupling or phonons, as the bare bands' conductivity masses, averaged over each edge's carriers at 300 K", "program": "The DFT code and BoltzTraP2 26.3.1", "known_error": "In our tests against HSE06 with spin–orbit coupling, r²SCAN's mean masses were 8% off for the electrons of 12 semiconductors and 13% off for the holes of nine, which were mostly too light."}, "notes": ["A carrier's mass is the harmonic mean over directions.", "The distance to the next band is the least at one k-point, among the states within 0.1 eV of the edge.", "Values are capped at 50 mₑ. A heavier mass is only rough, and the interpolation's noise can make it far too light.", "Coordinates of k are in the reciprocal axes of the conventional cell.", "The remaining notes are on the crystal's structure and ground state.", "The gap in r²SCAN is typically 20 to 30% too narrow, by our tests."], "structure": {"cell": {"a": 10.254, "b": 8.786, "c": 5.478, "beta": 90.45}, "sites": [["K", "8f", 0.1793, 0.1556, 0.2609], ["Ti", "4e", 0, 0.5537, 0.25], ["O", "8f", 0.1181, 0.4657, 0.4652], ["Se", "4e", 0, 0.8328, 0.25]], "relaxed_in": "r²SCAN", "starting_structure": "a calculated one from the Open Quantum Materials Database"}, "values": {"electron_mass_mₑ": 1.9, "electron_masses_by_direction_mₑ": {"along c": 1.1, "along b": 2.1, "along a": 8.4}, "electron_density_of_states_mass_mₑ": 4.0, "effective_density_of_conduction_states_at_300_K_per_cm3": 2e+20, "conduction_bottom_at": "near k = (0.56, 0, −0.27)", "distance_to_the_next_conduction_band_eV": 0.33, "hole_mass_mₑ": 1.9, "hole_masses_by_direction_mₑ": {"along b": 1.1, "at 3° from c": 1.6, "at 3° from the normal to the bc plane": "over 50"}, "hole_density_of_states_mass_mₑ": 3.8, "effective_density_of_valence_states_at_300_K_per_cm3": 1.9e+20, "valence_top_at": "Γ", "distance_to_the_next_valence_band_eV": 0.33}, "ground_state": {"method": "r²SCAN", "program": "dft", "energy_above_hull_meV_per_atom": 20, "magnetic_order": "none"}, "notes_on_the_results": {"notes": ["Holes, whose edge lies at Γ: 1.05 mₑ along b, 1.60 at 3° from c and 71 at 3° from the normal to the bc plane, with a harmonic mean of 1.89. Their density-of-states mass, with all bands and valleys, is 3.79 mₑ. At the edge's own wavevector, the next band lies 0.45 eV lower. Among the states within 0.1 eV of the edge, that vertical distance falls to about 0.33 eV."]}, "run_times": {"this_property": ["r²SCAN single point with band energies, 5 runs (12 atoms, 48 k-points): from 7 s (bands at 63 k-points) to 13 s (bands at 284 k-points) on 16 vCPUs (Intel Xeon), summing to 52 s.", "r²SCAN single point with band energies, 2 runs (12 atoms, 48 k-points): 13 s (bands at 1 k-point) and 16 s (bands at 12 k-points) on 4 vCPUs (Intel Xeon).", "BoltzTraP2, band interpolation and Boltzmann transport (12 atoms, 4 bands, 578 irreducible k-points): 19 s on 4 vCPUs (Intel Xeon).", "Together these used 17 vCPU-minutes."]}}